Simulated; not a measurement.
{"formula": "IrSnBi", "space_group": "F-43m", "property": "Bader charges", "method": {"name": "r²SCAN, with Bader's analysis of the density", "program": "our DFT code", "known_error": "In our tests on over 100 crystals, our DFT code's and VASP's mean charges of an element differed by 0.01 e in the median, and by about 0.3 e at most, in perchlorates, where our DFT code's match a calculation with all the electrons."}, "notes": ["A Bader charge is not an oxidation state: in a salt it's usually smaller, and in an alloy it also counts how the atoms share the space.", "Our own script averages the atoms' charges, and gives any maximum of the density on a bond between two like atoms of a non-metal or metalloid to those atoms.", "Electrons between the atoms, as in an electride, count as an atom's unless the density has a maximum there.", "The values leave out spin–orbit coupling."], "values": {"mean_charges_e": {"Ir": -1.12, "Sn": 0.63, "Bi": 0.49}, "mean_basin_volumes_Å3": {"Ir": 24.2, "Sn": 21.4, "Bi": 24.2}}, "structure": {"cell": {"a": 6.539}, "sites": [["Ir", "4a", 0, 0, 0], ["Sn", "4c", 0.25, 0.25, 0.25], ["Bi", "4d", 0.75, 0.75, 0.75]], "relaxed_in": "r²SCAN", "starting_structure": "a calculated one from the Alexandria database"}, "ground_state": {"method": "r²SCAN", "program": "our DFT code", "energy_above_hull_meV_per_atom": 131, "magnetic_order": "none"}, "notes_on_the_results": {"notes": ["The remaining notes are on the crystal's structure and ground state.", "Spin–orbit coupling takes the ground state's density of states at the Fermi level from 0.58 to 0.44 per eV per atom."]}, "run_times": {"this_property": ["Our DFT code, r²SCAN single point with Bader charges (3 atoms, 15×15×15 k-mesh): 16 s on 4 vCPUs (Intel Xeon)."]}}